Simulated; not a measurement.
{"formula": "AgCrTiS4", "space_group": "P2", "property": "magnetic ordering temperature, exchange couplings and magnons", "method": {"name": "r²SCAN fit to collinear orders' energies, with a classical Monte Carlo", "program": "The DFT code and UppASD 6.0.2", "known_error": "On insulators in our tests, it came within a quarter of the measured ordering temperature for 8 of 17, and was mostly too high."}, "notes": ["The couplings are from the energies of collinear orders, with the relaxed crystal held. 20 runs were made, in cells of up to 28 atoms. The k-meshes have 40 to 72 points.", "The magnons are from linear spin-wave theory without anisotropy.", "The Curie–Weiss temperature is much rougher than an ordering temperature, and can have the wrong sign where couplings compete.", "A coupling's neighbours are the number of such pairs that an atom of its first site has, on average.", "With the same couplings, quantum spins S would have mean-field and Curie–Weiss temperatures (S + 1)/S times as large as these classical ones.", "For Cr, Mn, Fe and Ni, r²SCAN's couplings are about 1.2 to 2.2 times too strong (judging by Alaei et al., arXiv:2504.15764). Classical spins order too low, which partly hides that in the temperature.", "An element's sites are numbered as they come in the structure.", "The remaining notes are on the crystal's structure and ground state.", "r²SCAN can choose the wrong magnetic order, or give one to a crystal that really has none."], "caution": "The crystal's structure or ground state is in some doubt; see the notes after the results.", "values": {"neel_temperature_K": 47, "mean_field_temperature_K": 73, "curie_weiss_temperature_K": 31, "model_keeps_the_order": true, "magnon_bandwidth_meV": 17, "fastest_magnon_speed_km_per_s": 3.5, "slowest_magnon_speed_km_per_s": 1.8, "mean_spins_with_what_they_induce_μB": {"Cr1": 3.0, "Cr2": 3.0}, "chief_couplings": [{"pair": "Cr1–Cr2", "distance_Å": 3.48, "neighbours": 2, "spins": "parallel", "J_meV": 4.87}, {"pair": "Cr1–Cr2", "distance_Å": 5.97, "neighbours": 2, "spins": "opposed", "J_meV": 0.67}, {"pair": "Cr1–Cr2", "distance_Å": 7.19, "neighbours": 2, "spins": "opposed", "J_meV": -0.72}, {"pair": "Cr1–Cr1", "distance_Å": 5.99, "neighbours": 2, "spins": "parallel", "J_meV": 0.63}, {"pair": "Cr1–Cr1", "distance_Å": 6.46, "neighbours": 2, "spins": "opposed", "J_meV": -0.41}, {"pair": "Cr1–Cr1", "distance_Å": 6.94, "neighbours": 2, "spins": "opposed", "J_meV": -3.07}, {"pair": "Cr2–Cr2", "distance_Å": 5.99, "neighbours": 2, "spins": "parallel", "J_meV": 3.08}, {"pair": "Cr2–Cr2", "distance_Å": 6.46, "neighbours": 2, "spins": "opposed", "J_meV": 0.28}, {"pair": "Cr2–Cr2", "distance_Å": 6.94, "neighbours": 2, "spins": "opposed", "J_meV": -2.17}]}, "structure": {"cell": {"a": 5.994, "b": 6.936, "c": 6.457, "beta": 93.1}, "sites": [["Ag", "1a", 0, 0, 0], ["Ag", "1a", 0, 0.4867, 0], ["Cr", "1b", 0, 0.4827, 0.5], ["Cr", "1d", 0.5, 0.2267, 0.5], ["Ti", "1b", 0, 0.9888, 0.5], ["Ti", "1d", 0.5, 0.7178, 0.5], ["S", "2e", 0.1786, 0.7289, 0.7163], ["S", "2e", 0.1825, 0.2332, 0.7127], ["S", "2e", 0.321, 0.4753, 0.2893], ["S", "2e", 0.3246, 0.9783, 0.2885]], "relaxed_in": "r²SCAN", "starting_structure": "a calculated one from the Alexandria database"}, "ground_state": {"method": "r²SCAN", "program": "dft", "energy_above_hull_meV_per_atom": 17, "magnetic_order": "antiferromagnetic"}, "notes_on_the_results": {"notes": ["They are fitted to E = −Σ J e·e over pairs of unit vectors, so a positive J favours parallel spins. There are 9 couplings, out to 7.2 Å, which take in those of longer bonds. The fit misses the energies by 0.08 meV per spin, where those energies span 16 meV per spin.", "All of one atom's couplings add up to: Cr1 +18.0, Cr2 +19.8 meV. In such a sum each counts as positive where it favours this order. In the model, parallel spins lie 5.5 meV per spin above this order, with the structure held.", "In the model this order is stable against every small turn, so no spiral, canting or other order lies lower.", "The remaining notes are on the crystal's structure and ground state.", "Another structure of this formula, one from the Materials Project in space group I2_12_12_1, lies 13 meV per atom below the crystal.", "Without a U, the gap in r²SCAN of a compound with moments on an open d shell can be several times too narrow."]}, "run_times": {"this_property": ["r²SCAN single point, 18 runs (28 atoms, spin-polarised): from 25 s (40 k-points) to 56 s (45 k-points) on 16 vCPUs (Intel Xeon), summing to 12 min.", "r²SCAN single point, 2 runs (14 atoms, 72 k-points, spin-polarised): 58 to 59 s each on 4 vCPUs (Intel Xeon).", "UppASD, classical Heisenberg Monte Carlo temperature scan with the model's ground state and spin waves (4 spins and 24 couplings per cell, supercells of some thousands of spins): 24 s on 16 vCPUs (AMD EPYC).", "Together these used 3.3 vCPU-hours."]}}